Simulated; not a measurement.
{"formula": "MgV6O5F19", "space_group": "P1", "property": "effective masses", "method": {"name": "r²SCAN+U+rVV10 without spin–orbit coupling or phonons, as the bare bands' conductivity masses, averaged over each edge's carriers at 300 K", "program": "The DFT code and BoltzTraP2 26.3.1"}, "notes": ["A carrier's mass is the harmonic mean over directions.", "The distance to the next band is the least at one k-point, among the states within 0.1 eV of the edge.", "The moments are held in their order, which a real crystal may have lost at 300 K. Another order, even of nearly the same energy, can halve or double a heavy mass.", "Values are capped at 50 mₑ. A heavier mass is only rough, and the interpolation's noise can make it far too light.", "These masses can depend strongly on the U, and with the same U two codes differed by a quarter in one of our tests. Real carriers in such a crystal may hop as small polarons, which are left out.", "The remaining notes are on the crystal's structure and ground state.", "In our tests on five chlorides and bromides, the gap in r²SCAN with a U was up to 1.5 eV too narrow. We have tested no fluoride, whose gap may be several eV too narrow.", "r²SCAN+U+rVV10 can choose the wrong magnetic order, or give one to a crystal that really has none.", "A U can give moments to a compound with one d electron that really has none, as it does the metal SrVO₃, and VO₂, whose ions really pair."], "caution": "Some of these results are doubtful; see the notes after them.", "values": {"electron_mass_mₑ": "over 50", "electron_masses_by_direction_mₑ": {"along [110]": 25, "along [1−10]": "over 50", "normal to the ab plane": "over 50"}, "electron_mass_within_layers_mₑ": 50, "electron_density_of_states_mass_mₑ": 25, "effective_density_of_conduction_states_at_300_K_per_cm3": 3.1e+21, "distance_to_the_next_conduction_band_of_its_spin_eV": 0.01, "hole_mass_mₑ": "over 50", "hole_masses_by_direction_mₑ": {"along [110]": 42, "along [1−10]": "over 50", "normal to the ab plane": "over 50"}, "hole_mass_within_layers_mₑ": "over 50", "hole_density_of_states_mass_mₑ": 16, "effective_density_of_valence_states_at_300_K_per_cm3": 1.6e+21, "distance_to_the_next_valence_band_of_its_spin_eV": 0.4}, "structure": {"cell": {"a": 5.431, "b": 5.384, "c": 13.021, "alpha": 102.1, "beta": 89.82, "gamma": 91.32}, "sites": [["Mg", "1a", -0.0051, 0.002, -0.0199], ["V", "1a", 0.237, 0.6289, 0.8013], ["V", "1a", 0.2697, 0.3654, 0.1684], ["V", "1a", 0.2681, 0.9266, 0.4856], ["V", "1a", 0.6652, 0.1532, 0.8023], ["V", "1a", 0.7311, 0.8266, 0.1673], ["V", "1a", 0.7747, 0.4336, 0.4835], ["O", "1a", 0.4961, 0.5846, 0.1652], ["O", "1a", 0.4639, 0.9232, 0.8068], ["O", "1a", 0.4974, 0.4112, 0.8023], ["O", "1a", 0.4481, 0.7066, 0.4918], ["O", "1a", 1.0024, 0.2572, 0.479], ["F", "1a", 0.0085, 0.373, 0.8099], ["F", "1a", -0.0096, 0.0808, 0.1405], ["F", "1a", -0.0334, 0.756, 0.491], ["F", "1a", 0.2476, 0.0868, 0.6162], ["F", "1a", 0.2063, 0.369, 0.3007], ["F", "1a", 0.2356, 0.7286, 0.9468], ["F", "1a", 0.2427, 0.2627, 0.0188], ["F", "1a", 0.2068, 0.6085, 0.6691], ["F", "1a", 0.2441, 0.9063, 0.3507], ["F", "1a", 0.5215, 0.1917, 0.4769], ["F", "1a", 0.4892, 0.0772, 0.1631], ["F", "1a", 0.7243, 0.4537, 0.3532], ["F", "1a", 0.7603, 0.0687, 0.673], ["F", "1a", 0.7448, 0.77, 0.0227], ["F", "1a", 0.7451, 0.2232, 0.9443], ["F", "1a", 0.7265, 0.5433, 0.6173], ["F", "1a", 0.7734, 0.9387, 0.2988], ["F", "1a", 0.9905, 0.5905, 0.1628], ["F", "1a", 0.9634, 0.8777, 0.8255]], "relaxed_in": "r²SCAN+U+rVV10 (U = 1 eV on V)", "starting_structure": "a calculated one from the Materials Project"}, "ground_state": {"method": "r²SCAN+U+rVV10", "program": "dft", "energy_above_hull_meV_per_atom": 48, "magnetic_order": "antiferromagnetic"}, "notes_on_the_results": {"notes": ["Electrons: 25.2 mₑ along [110], 1600 along [1−10] and over 100000 normal to the ab plane, with a harmonic mean of 74. Within the layers the mass runs from 25.2 mₑ along [110] to 1600 along [1−10], with a harmonic mean of 49.6, or 33.5 with the heavier counted as 50. Their density-of-states mass, with all bands and valleys, is 24.7 mₑ. At the edge's own wavevector, the next band of its spin lies 0.01 eV higher. Among the states within 0.1 eV of the edge, that vertical distance is no smaller.", "Holes: 42.4 mₑ along [110], 2200 along [1−10] and over 100000 normal to the ab plane, with a harmonic mean of 120. Within the layers the mass runs from 42.4 mₑ along [110] to 2200 along [1−10], with a harmonic mean of 83, or 45.9 with the heavier counted as 50. Their density-of-states mass, with all bands and valleys, is 16.0 mₑ. At the edge's own wavevector, the next band of its spin lies 0.44 eV lower. Among the states within 0.1 eV of the edge, that vertical distance falls to about 0.40 eV.", "HSE06 puts a band edge in another valley, so the masses may differ from these.", "The gap of these bands, 0.93 eV, is well under HSE06's, 2.73, but HSE06 can overstate the gaps of such compounds, so either may be the nearer.", "The magnetic cell is twice as large as the crystal's primitive cell. That folds the bands, so the next band can be the same one, brought from another wavevector.", "The remaining notes are on the crystal's structure and ground state.", "The crystal's relaxation moved far from the starting structure.", "Another structure of this formula, one from the Materials Project in space group P1 too but with its atoms arranged differently, lies 9 meV per atom below the crystal."], "on_the_method": {"known_error": "We have no test on magnets or on bands as narrow as its electrons' and holes', whose masses depend strongly on the functional and the U, and whose real carriers often hop as small polarons."}}, "run_times": {"this_property": ["r²SCAN+U+rVV10 single point with band energies, 7 runs (62 atoms, 64 k-points, spin-polarised): from 2.5 min (bands at 46 k-points) to 15 min (bands at 160 k-points) on 16 vCPUs, summing to 50 min.", "BoltzTraP2, band interpolation and Boltzmann transport (62 atoms, 24 bands, 214 irreducible k-points): 5 s on 4 vCPUs (Intel Xeon).", "Together these used 13 vCPU-hours."]}}